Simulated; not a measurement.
{"formula": "LaCe2PbSn6", "space_group": "Cmmm", "property": "relaxed structure and formation energy", "method": {"name": "r²SCAN", "program": "dft", "known_error": "On alloys and other crystals with few anions or none in our tests, it missed measured formation enthalpies by 0.05 eV per atom and volumes by 1.5% on average. Its competing phases and elements may have used any of our builds. Put on one zero, their energies agreed within 0.13 meV per atom in nine of ten, but about one magnetic run in fifty ended in another state."}, "notes": ["A learned potential took the relaxation's first steps, and DFT finished it. No distortion of lower symmetry was looked for, except any that an order of spins or orbitals brings, so the crystal may be unstable against one.", "The values with spin–orbit coupling rest on a further run, with no atom moved and the spins started along c. All the others leave it out.", "The hull is built from a list of measured and predicted phases of these elements, in the same method. Most of those were relaxed by a learned potential and then loosely by DFT, which in a few left the potential's cell as it was.", "Without spin–orbit coupling, which lowers free atoms of Tl, Pb, Bi and Po, the cohesive energy is too high.", "The states at the Fermi level are averaged over about 0.1 eV.", "A label such as Sn1 counts that element's sites, in the structure's order.", "The formation energy is relative to double hcp La, fcc Ce, fcc Pb and grey Sn.", "Our list of phases has no other structure of this formula, so none was compared.", "r²SCAN leaves the 4f electron of trivalent Ce at the Fermi level, which can make an insulator a metal. A partly filled 4f shell has several states in r²SCAN, and a calculation can end in one that is up to 0.1 eV per atom above the lowest. r²SCAN puts grey tin, the reference for Sn, about 0.1 eV per atom too far below white tin, the metal (against the real difference in Mehl et al., arXiv:2010.07168). So a metal's formation energy can be about 0.1 eV too high for each Sn atom, as our fit to measured intermetallics also finds, with a wide scatter. That changes its energy above the hull only where elemental Sn is a competing phase.", "r²SCAN can give a metal moments that are too large, or that the real one lacks, and can choose the wrong order.", "The moment on Ce is the spin alone, without the orbital moment, which opposes the spin and is usually larger."], "caution": "Some of these results are doubtful; see the notes after them.", "values": {"formation_energy_eV_per_atom": -0.62, "energy_above_hull_meV_per_atom": 18, "cohesive_energy_eV_per_atom": 4.05, "band_gap_eV": 0.0, "states_at_fermi_level_per_eV_per_atom": 0.53, "unenhanced_sommerfeld_coefficient_mJ_per_K2_per_mol_of_atoms": 1.25, "density_g_per_cm3": 7.84, "volume_Å3_per_atom": 28.36, "magnetic_order": "antiferromagnetic", "kind_of_order_is_decided_in_this_method": false, "net_moment_μB_per_formula_unit": 0.0, "formation_energy_with_spin_orbit_eV_per_atom": -0.624, "band_gap_with_spin_orbit_eV": 0.0, "states_at_fermi_level_with_spin_orbit_per_eV_per_atom": 0.53, "dimensions_of_bonding": 3, "is_polar": false, "nearest_neighbours_Å": {"Sn–Sn": 3.03, "Ce–Sn": 3.28, "La–Pb": 3.28}, "neighbours": {"La": "4 Pb at 3.28 Å and 8 Sn (4 at 3.42 and 4 at 3.48 Å) [cuboctahedron]", "Ce": "10 Sn at 3.28 to 3.57 Å", "Pb": "4 La at 3.28 Å and 8 Sn at 3.45 Å [cuboctahedron]", "Sn1": "2 Ce at 3.28 Å, 4 Sn at 3.28 Å, 2 La at 3.42 Å and 2 Pb at 3.45 Å", "Sn2": "4 Sn at 3.28 Å, 2 Ce at 3.29 Å, 2 Pb at 3.45 Å and 2 La at 3.48 Å", "Sn3": "2 Sn at 3.03 Å (98° apart) and 6 Ce (4 at 3.36 and 2 at 3.57 Å)"}, "lowest_mixture_of_other_formulas": [{"formula": "Ce3Sn7", "space_group": "Cmmm", "share_of_atoms": 0.6, "formation_energy_eV_per_atom": -0.627, "structure_is_from": "the Materials Project"}, {"formula": "La2CeSn7", "space_group": "Cmmm", "share_of_atoms": 0.2, "formation_energy_eV_per_atom": -0.666, "structure_is_from": "OQMD"}, {"formula": "La3Pb5Sn2", "space_group": "Cmmm", "share_of_atoms": 0.2, "formation_energy_eV_per_atom": -0.642, "structure_is_from": "OQMD"}], "energy_above_that_mixture_meV_per_atom": 18}, "structure": {"cell": {"a": 4.592, "b": 26.324, "c": 4.692}, "sites": [["La", "2a", 0, 0, 0], ["Ce", "4i", 0, 0.1854, 0], ["Pb", "2c", 0.5, 0, 0.5], ["Sn", "4i", 0, 0.4036, 0], ["Sn", "4j", 0, 0.0977, 0.5], ["Sn", "4j", 0, 0.2876, 0.5]], "relaxed_in": "r²SCAN", "before_relaxation": {"source": "a calculated one from the Open Quantum Materials Database", "space_group": "Cmmm", "cell": {"a": 4.658, "b": 26.001, "c": 4.743}, "sites": [["La", "2a", 0, 0, 0], ["Ce", "4i", 0, 0.1863, 0], ["Pb", "2c", 0.5, 0, 0.5], ["Sn", "4i", 0, 0.4041, 0], ["Sn", "4j", 0, 0.0969, 0.5], ["Sn", "4j", 0, 0.2906, 0.5]]}}, "notes_on_the_results": {"notes": ["The magnetic order is undecided, since the lowest states are too close to rank with confidence."]}, "run_times": {"relaxation_and_ground_state": ["The learned potential PET-MAD, first guess at the structure, which DFT may not use (10 atoms): 8 s on 4 vCPUs (Intel Xeon).", "r²SCAN single point, 5 runs (10 atoms): from 15 s (120 k-points, light settings) to 50 s (120 k-points, spin-polarised, light settings) on 4 vCPUs (Intel Xeon), summing to 2.8 min.", "r²SCAN single point, 12 runs (spin-polarised): from 14 s (20 atoms, 60 k-points, light settings) to 63 s (20 atoms, 240 k-points) on 16 vCPUs (Intel Xeon), summing to 4.9 min.", "r²SCAN relaxation, 3 runs (spin-polarised): from 51 s (10 atoms, 160 k-points, 6 steps) to 2.7 min (20 atoms, 240 k-points, 5 steps) on 16 vCPUs (Intel Xeon), summing to 4.7 min.", "r²SCAN single point, 2 runs (10 atoms, spin-polarised): 40 s (200 k-points, light settings) and 2.0 min (480 k-points) on 16 vCPUs (Intel Xeon).", "r²SCAN relaxation (10 atoms, 480 k-points, spin-polarised, 4 steps): 5.8 min on 16 vCPUs (Intel Xeon).", "r²SCAN single point with band energies (20 atoms, 240 k-points, bands at 133 k-points, spin-polarised): 2.1 min on 16 vCPUs (Intel Xeon).", "r²SCAN single point with density of states (20 atoms, 45 k-points, 360-point k-mesh for the density of states, spin-polarised): 1.8 min on 16 vCPUs (Intel Xeon).", "r²SCAN+SOC single point with density of states (20 atoms, 45 k-points, 360-point k-mesh for the density of states): 4.6 min on 16 vCPUs (Intel Xeon).", "Together these used 7.3 vCPU-hours."]}}